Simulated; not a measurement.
{"formula": "Na4In3AlSe8", "space_group": "R-3m", "property": "Bader charges", "method": {"name": "r²SCAN, with Bader's analysis of the density", "program": "our DFT code", "known_error": "In our tests on over 100 crystals, our DFT code's and VASP's mean charges of an element differed by 0.01 e in the median, and by about 0.3 e at most, in perchlorates, where our DFT code's match a calculation with all the electrons."}, "notes": ["Sites are numbered by element in the order of the structure's list, and are given only where an element's atoms differ by 0.05 e or more.", "A Bader charge is not an oxidation state: in a salt it's usually smaller, and in an alloy it also counts how the atoms share the space.", "Our own script averages the atoms' charges, and gives any maximum of the density on a bond between two like atoms of a non-metal or metalloid to those atoms.", "The remaining notes are on the crystal's structure and ground state.", "The gap in r²SCAN is typically 20 to 30% too narrow, by our tests."], "structure": {"cell": {"a": 7.882, "c": 20.829}, "sites": [["Na", "3a", 0, 0, 0], ["Na", "9e", 0.5, 0, 0], ["In", "9d", 0.5, 0, 0.5], ["Al", "3b", 0, 0, 0.5], ["Se", "6c", 0, 0, 0.2406], ["Se", "18h", 0.159, 0.841, 0.5718]], "relaxed_in": "r²SCAN", "starting_structure": "a calculated one from the Alexandria database"}, "values": {"mean_charges_e": {"Na": 0.86, "In": 1.28, "Al": 2.19, "Se": -1.18}, "charges_of_unlike_sites_e": {"Se1": -1.06, "Se2": -1.22}, "mean_basin_volumes_Å3": {"Na": 9.7, "In": 16.5, "Al": 6.3, "Se": 34.9}}, "ground_state": {"method": "r²SCAN", "program": "our DFT code", "energy_above_hull_meV_per_atom": 26, "magnetic_order": "none"}, "run_times": {"this_property": ["Our DFT code, r²SCAN single point with Bader charges (16 atoms, 5×5×5 k-mesh): 37 s on 4 vCPUs (Intel Xeon)."]}}